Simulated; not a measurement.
{"formula": "LuAl3C3", "space_group": "P6_3/mmc", "property": "spin–orbit splittings at the band edges", "method": {"name": "r²SCAN with spin–orbit coupling", "program": "dft", "known_error": "In our tests on 11 semiconductors with no atom heavier than tellurium, r²SCAN's split-off energies were typically 5% under the measured ones (in Carrier and Wei, arXiv:cond-mat/0403409), while its gaps are usually too narrow, and its spin splittings have had only one test against measurement (Sakano et al., arXiv:1205.3005)."}, "notes": ["The bands, and so the gap, were made self-consistent with spin–orbit coupling, with no atom moved.", "The crystal has an inversion, which with time reversal keeps every level twofold, so no band's spins are split."], "caution": "The crystal's structure or ground state is in some doubt; see the notes after the results.", "structure": {"cell": {"a": 3.388, "c": 17.041}, "sites": [["Lu", "2a", 0, 0, 0], ["Al", "2c", "1/3", "2/3", 0.25], ["Al", "4f", "1/3", "2/3", 0.6323], ["C", "2d", "1/3", "2/3", 0.75], ["C", "4f", "1/3", "2/3", 0.0906]], "relaxed_in": "r²SCAN", "starting_structure": "a calculated one from the Materials Project"}, "values": {"r²SCAN_gap_without_the_coupling_eV": 0.28, "r²SCAN_gap_with_the_coupling_eV": 0.28, "valence_top_at": "Γ", "conduction_bottom_at": "M", "valence_spin_splitting_meV": 0, "valence_spin_splitting_coefficient_α_eV_Å": 0, "conduction_spin_splitting_meV": 0, "conduction_spin_splitting_coefficient_α_eV_Å": 0}, "ground_state": {"method": "r²SCAN", "program": "dft", "energy_above_hull_meV_per_atom": 0, "magnetic_order": "none"}, "notes_on_the_results": {"notes": ["Without the coupling, neither edge is a threefold level that lies clear of the other bands, so no split-off energy is given.", "The remaining notes are on the crystal's structure and ground state.", "In r²SCAN, a gap as narrow as this crystal's is often half the real one, or less."]}, "run_times": {"this_property": ["r²SCAN+SOC single point with band energies (14 atoms, 128 k-points, with a search for the band edges over many further k-points): 22 s on 16 vCPUs (Intel Xeon)."]}}